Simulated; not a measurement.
{"formula": "LiCe2TiO6", "space_group": "P2_1/c", "property": "Bader charges", "method": {"name": "r²SCAN+U (U = 1 eV on Ce and 1.4 eV on Ti), with Bader's analysis of the density", "program": "our DFT code", "known_error": "In our tests on over 100 crystals, our DFT code's and VASP's mean charges of an element differed by 0.01 e in the median, and by about 0.3 e at most, in perchlorates, where our DFT code's match a calculation with all the electrons."}, "notes": ["A Bader charge is not an oxidation state: in a salt it's usually smaller, and in an alloy it also counts how the atoms share the space.", "Our own script averages the atoms' charges, and gives any maximum of the density on a bond between two like atoms of a non-metal or metalloid to those atoms.", "The remaining notes are on the crystal's structure and ground state.", "In our tests on UO₂, CeO₂ and CeF₃, the gap in r²SCAN+U was about 1 to 3 eV too narrow (against the measured gaps in Chen and Kaltsoyannis, J. Phys. Chem. C 126, 11426, 2022; Lukens et al., Chemical Science, 2023; and Itoh et al., Journal of Luminescence, 2009).", "r²SCAN+U can choose the wrong magnetic order, or give one to a crystal that really has none."], "caution": "The crystal's structure or ground state is in some doubt; see the notes after the results.", "values": {"mean_charges_e": {"Li": 0.9, "Ce": 2.31, "Ti": 2.33, "O": -1.31}, "mean_basin_volumes_Å3": {"Li": 3.0, "Ce": 15.9, "Ti": 6.6, "O": 12.8}}, "structure": {"cell": {"a": 5.404, "b": 5.686, "c": 9.36, "beta": 124.59}, "sites": [["Li", "2a", 0, 0, 0], ["Ce", "4e", 0.2316, 0.0648, 0.7483], ["Ti", "2d", 0.5, 0, 0.5], ["O", "4e", 0.1519, 0.1821, 0.4467], ["O", "4e", 0.2601, 0.7086, 0.4396], ["O", "4e", 0.3696, 0.04, 0.2592]], "relaxed_in": "r²SCAN+U (U = 1 eV on Ce and 1.4 eV on Ti)", "starting_structure": "a calculated one from the Alexandria database"}, "ground_state": {"method": "r²SCAN+U", "program": "our DFT code", "energy_above_hull_meV_per_atom": 46, "magnetic_order": "antiferromagnetic", "kind_of_order_is_decided_in_this_method": false}, "notes_on_the_results": {"notes": ["The remaining notes are on the crystal's structure and ground state.", "The magnetic order is undecided, since the lowest states are too close to rank with confidence."]}, "run_times": {"this_property": ["Our DFT code, r²SCAN+U single point with Bader charges (40 atoms, 240 k-points, spin-polarised): 15 min on 32 vCPUs (Intel Xeon)."]}}